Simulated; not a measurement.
{"formula": "Ca2ZnMoO6", "space_group": "P2_1/c", "property": "Seebeck coefficient against doping and temperature", "of": {"carriers": "holes"}, "method": {"name": "Boltzmann equation at a constant relaxation time, on r²SCAN's bands with spin–orbit coupling", "program": "The DFT code and BoltzTraP2 26.3.1", "known_error": "In our only tests with gaps over 1 eV in r²SCAN, on three oxides and TiCoSb, whose gaps reach 2.2 eV, it fell short of all 14 measured coefficients, typically by a third."}, "notes": ["BoltzTraP2 interpolated the bands from 306 k-points that symmetry leaves distinct, and misses further points near the edges by about 1 meV.", "Each mass is that of one parabolic band with as many holes and the same conductivity or Seebeck coefficient.", "The values without an axis are for grains of all orientations side by side. In so low a symmetry the axes are the conductivity's principal ones, which are found anew at each doping and temperature.", "While one sign of carrier conducts, the coefficient depends on how the relaxation time changes with energy, and not on its length. The second set of values has scattering in proportion to the density of states, which in doped crystals missed measurements by more, nearly always falling short, and sometimes had the wrong sign.", "Doping only moves the Fermi level in the static crystal's bands, which is crude at 10²¹ per cm³. Phonon drag and polarons are left out, and whether the crystal can be so doped or so heated isn't calculated.", "The remaining notes are on the crystal's structure and ground state.", "The gap in r²SCAN is typically 20 to 30% too narrow, by our tests."], "caution": "Some of these results are doubtful; see the notes after them.", "values": {"net_doping_per_cm3": [1e+18, 1e+19, 1e+20, 1e+21], "seebeck_coefficient_microvolt_per_K": {"300 K": [739, 542, 356, 197], "600 K": [844, 646, 448, 253], "900 K": [873, 674, 476, 277]}, "seebeck_coefficient_with_scattering_by_density_of_states_microvolt_per_K": {"300 K": [531, 335, 152, 41], "600 K": [713, 515, 320, 154], "900 K": [797, 599, 402, 216]}, "seebeck_coefficient_by_axis_microvolt_per_K": {"best conducting": {"300 K": [701, 504, 320, 174], "600 K": [828, 630, 432, 242], "900 K": [880, 682, 484, 285]}, "second": {"300 K": [758, 561, 374, 208], "600 K": [854, 655, 457, 261], "900 K": [865, 666, 468, 272]}, "third": {"300 K": [782, 584, 393, 214], "600 K": [852, 654, 456, 256], "900 K": [872, 674, 475, 274]}}, "conductivity_over_relaxation_time_1e18_per_ohm_m_s": {"300 K": [0.012, 0.12, 1.1, 9.6], "600 K": [0.008, 0.08, 0.8, 7.6], "900 K": [0.0066, 0.065, 0.65, 6.3]}, "conductivity_over_relaxation_time_by_axis_1e18_per_ohm_m_s": {"best conducting": {"300 K": [0.016, 0.16, 1.5, 11], "600 K": [0.0086, 0.086, 0.85, 7.9], "900 K": [0.0068, 0.068, 0.68, 6.7]}, "second": {"300 K": [0.011, 0.11, 1.0, 9.3], "600 K": [0.0081, 0.081, 0.8, 7.8], "900 K": [0.0066, 0.066, 0.66, 6.3]}, "third": {"300 K": [0.0093, 0.093, 0.92, 8.8], "600 K": [0.0075, 0.075, 0.74, 7.2], "900 K": [0.0062, 0.062, 0.62, 6.0]}}, "fermi_level_below_the_valence_band_top_eV": {"300 K": [-0.13, -0.07, -0.01, 0.06], "600 K": [-0.36, -0.24, -0.12, 0.01], "900 K": [-0.6, -0.43, -0.25, -0.06]}, "conductivity_mass_in_electron_masses": {"300 K": [2.4, 2.4, 2.5, 2.9], "600 K": [3.5, 3.5, 3.5, 3.7], "900 K": [4.3, 4.3, 4.3, 4.5]}, "seebeck_mass_in_electron_masses": {"300 K": [6.7, 6.8, 7.4, 9.4], "600 K": [7.6, 7.6, 7.6, 7.5], "900 K": [6.3, 6.3, 6.3, 6.1]}, "highest_power_factor_over_relaxation_time_1e10_W_per_m_K2_s": {"300 K": 37, "600 K": 49, "900 K": 49}, "doping_at_that_power_factor_per_cm3": {"300 K": 1e+21, "600 K": 1e+21, "900 K": 1e+21}, "seebeck_coefficient_at_that_power_factor_microvolt_per_K": {"300 K": 197, "600 K": 253, "900 K": 277}, "gap_of_these_bands_eV": 2.64}, "structure": {"cell": {"a": 5.393, "b": 5.59, "c": 9.36, "beta": 124.9}, "sites": [["Ca", "4e", 0.2341, 0.0569, 0.7476], ["Zn", "2a", 0, 0, 0], ["Mo", "2d", 0.5, 0, 0.5], ["O", "4e", 0.1667, 0.1906, 0.4546], ["O", "4e", 0.2618, 0.716, 0.4483], ["O", "4e", 0.3533, 0.03, 0.2599]], "relaxed_in": "r²SCAN", "starting_structure": "a calculated one from the Alexandria database"}, "ground_state": {"method": "r²SCAN", "program": "dft", "energy_above_hull_meV_per_atom": 33, "magnetic_order": "none"}, "notes_on_the_results": {"notes": ["The bands have a gap of 2.64 eV, against a gap of 2.65 eV without spin–orbit coupling.", "Within 0.3 eV of their top, the valence bands have maxima at the zone-boundary point k = (0.5, 0, 0) (one valley), at the zone-boundary point k = (0, 0.5, 0.5) (one valley, shared by 2 bands, 0.05 eV lower), at the zone-boundary point k = (0.5, 0, 0) (one valley, 0.07 eV lower), at the zone-boundary point k = (0.5, 0, 0) (one valley, 0.10 eV lower) and further off at other points. Here k is in the reciprocal axes of the conventional cell. Valleys with a barrier of under 15 meV between them count as one.", "The highest power factor is sought among the dopings of 10¹⁷ to 10²¹ per cm³ that give the coefficient the carriers' own sign, and leave the Fermi level within 0.5 eV of the gap. At 300, 600 and 900 K it is still rising at one of those limits."]}, "run_times": {"this_property": ["r²SCAN+SOC single point with band energies, 4 runs (20 atoms, 36 k-points): from 10 s (bands at 12 k-points) to 49 s (bands at 135 k-points) on 16 vCPUs (AMD EPYC), summing to 1.9 min.", "BoltzTraP2, band interpolation and Boltzmann transport (20 atoms, 20 bands, 306 irreducible k-points): 10 s on 4 vCPUs (AMD EPYC).", "BoltzTraP2, band interpolation and search for valleys (20 atoms, 20 bands, 306 irreducible k-points): 3 s on 4 vCPUs (Intel Xeon).", "Together these used 32 vCPU-minutes."]}}